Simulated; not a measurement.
{"formula": "RbLiAg2Cl4", "space_group": "I222", "property": "refractive index and optical absorption", "method": {"name": "r²SCAN+rVV10 by independent particles, moved to HSE06's gap, without excitons, local fields, phonons or spin–orbit coupling", "program": "dft", "known_error": "In our tests on 54 crystals with direct gaps over 1.2 eV, it missed the refractive index measured below the gap by 3% on average, while Abbe numbers were about a quarter too high, and absorption near the edge was often only half the measured."}, "notes": ["The onsets share the error of HSE06's gap. In our tests on 80 compounds of Cu or Ag, HSE06 missed the measured gap by 0.35 eV on average, and was usually too narrow.", "Coordinates of k are in the reciprocal axes of the conventional cell.", "The remaining notes are on the crystal's structure and ground state.", "r²SCAN+rVV10 puts Cu's and Ag's filled d levels too high, so such a compound's gap is typically 1 to 2 eV too narrow, and can close."], "values": {"refractive_index_at_long_wavelengths": 1.81, "electronic_permittivity": 3.27, "refractive_index_at_589_nm": 1.85, "refractive_index_at_589_nm_by_polarisation": {"along a": 1.88, "along b": 1.86, "along c": 1.8}, "birefringence_at_long_wavelengths": 0.08, "birefringence_at_589_nm": 0.086, "abbe_number": 28, "onset_of_direct_absorption_at_1_per_μm_eV": 4.1, "onset_above_band_gap_eV": 1.19, "onset_of_direct_absorption_at_10_per_μm_eV": 4.78, "direct_absorption_at_589_nm_per_μm": 0, "efficiency_of_an_ideal_solar_cell_0.5_μm_thick_by_direct_absorption_percent": 0.0}, "structure": {"cell": {"a": 6.816, "b": 7.202, "c": 7.938}, "sites": [["Rb", "2a", 0, 0, 0], ["Li", "2c", 0, 0, 0.5], ["Ag", "4j", 0, 0.5, 0.1846], ["Cl", "8k", 0.2031, 0.194, 0.3388]], "relaxed_in": "r²SCAN+rVV10", "starting_structure": "a calculated one from the Alexandria database"}, "ground_state": {"method": "r²SCAN+rVV10", "program": "dft", "energy_above_hull_meV_per_atom": 22, "magnetic_order": "none"}, "notes_on_the_results": {"notes": ["Every transition is moved up by 0.97 eV, which makes the least direct gap 4.00 eV, as in HSE06. The band gap in HSE06 is 2.91 eV, and without phonons nothing is absorbed between the two.", "The transition across r²SCAN+rVV10's least direct gap, at a point near k = (0, 0, 0.33), is weak: its Kane energy 2|p|²/m is 0.17 eV, as a mean over polarisations (0.00 along a, 0.00 along b and 0.50 along c). The first transition at that point whose mean Kane energy is 1 eV or more lies 1.63 eV higher.", "Some polarisation reaches 1 per μm at 4.02 eV, and at 4.28 eV all of them do, a spread of 0.26 eV. By axis, it is first reached at 4.28 eV along a, 4.18 eV along b and 4.02 eV along c.", "Up to 11 eV, the mean ε₂, smoothed by 0.1 eV, has peaks of 2.0 at 5.1 eV, 2.8 at 6.1 eV and 2.6 at 7.7 eV.", "Sunlight (AM1.5G) offers 2.4 mA/cm² above the band gap of 2.91 eV, of which a film 500 nm thick on a mirror, with no reflection at its front, absorbs 0.0 by direct transitions. With only the radiative loss of a perfect absorber with that gap, a film's efficiency would be 0.0%. With so indirect a gap a real film also absorbs with a phonon's help, as silicon does, and could be far more efficient."]}, "run_times": {"this_property": ["HSE06 single point with band energies (8 atoms, 4×4×4 k-mesh, bands at 1 k-point): 17 s on 16 vCPUs (AMD EPYC).", "r²SCAN+rVV10 single point with independent-particle optics (8 atoms, 96 k-points, 48-point k-mesh for the optics, 76 bands, k·p interpolation between the k-points): 49 s on 4 vCPUs (Intel Xeon).", "r²SCAN+rVV10 single point with independent-particle optics (8 atoms, 96 k-points, 1 k-point for the optics, 17 empty bands): 25 s on 4 vCPUs (Intel Xeon).", "Together these used 9.5 vCPU-minutes."]}}